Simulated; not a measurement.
{"formula": "TiNbF6", "space_group": "I4/mmm", "property": "effective masses", "method": {"name": "r²SCAN+U without spin–orbit coupling or phonons, as the bare bands' conductivity masses, averaged over each edge's carriers at 300 K", "program": "The DFT code and BoltzTraP2 26.3.1"}, "notes": ["A carrier's mass is the harmonic mean over directions.", "The distance to the next band is the least at one k-point, among the states within 0.1 eV of the edge.", "A density-of-states mass is that of one band with both spins which would hold as many carriers.", "The moments are held in their order, which a real crystal may have lost at 300 K. Another order, even of nearly the same energy, can halve or double a heavy mass.", "These masses can depend strongly on the U, and with the same U two codes differed by a quarter in one of our tests. Real carriers in such a crystal may hop as small polarons, which are left out.", "Coordinates of k are in the reciprocal axes of the conventional cell.", "The remaining notes are on the crystal's structure and ground state.", "r²SCAN+U can choose the wrong magnetic order, or give one to a crystal that really has none.", "With a U, an order of the d orbitals can distort a crystal far more than it really does."], "caution": "Some of these results are doubtful; see the notes after them.", "values": {"electron_mass_mₑ": 5.0, "electron_masses_by_direction_mₑ": {"in the ab plane": 3.9, "along c": 11}, "electron_density_of_states_mass_mₑ": 13, "effective_density_of_conduction_states_at_300_K_per_cm3": 1.1e+21, "conduction_bottom_at": "zone-boundary point k = (0.5, 0, 0.5)", "distance_to_the_next_conduction_band_of_its_spin_eV": 0.0, "distance_to_the_conduction_bottom_of_the_other_spin_eV": 0.59, "hole_mass_mₑ": 5.3, "hole_masses_by_direction_mₑ": {"in the ab plane": 7.0, "along c": 3.6}, "hole_density_of_states_mass_mₑ": 13, "effective_density_of_valence_states_at_300_K_per_cm3": 1.1e+21, "valence_top_at": "zone-boundary point k = (0.5, 0.5, 0)", "distance_to_the_next_valence_band_of_its_spin_eV": 0.0, "distance_to_the_valence_top_of_the_other_spin_eV": "over 3"}, "structure": {"cell": {"a": 5.728, "c": 8.09}, "sites": [["Ti", "2a", 0, 0, 0], ["Nb", "2b", 0, 0, 0.5], ["F", "4e", 0, 0, 0.2381], ["F", "8h", 0.2489, 0.2489, 0]], "relaxed_in": "r²SCAN+U (U = 1.4 eV on Ti)", "starting_structure": "a calculated one from the Open Quantum Materials Database"}, "ground_state": {"method": "r²SCAN+U", "program": "dft", "energy_above_hull_meV_per_atom": 70, "magnetic_order": "ferromagnetic"}, "notes_on_the_results": {"notes": ["Holes, whose edge lies at the zone-boundary point k = (0.5, 0.5, 0): 6.96 mₑ in the ab plane and 3.57 along c, with a harmonic mean of 5.29. Their density-of-states mass, that of one band with both spins which would hold as many carriers as all their valleys do, is 12.8 mₑ. At the edge's own wavevector, the next band of its spin lies 0.64 eV lower. Among the states within 0.1 eV of the edge, that vertical distance falls to zero. The other spin's edge lies about 5.84 eV lower.", "The gap of these bands, 0.80 eV, is well under HSE06's, 2.06, but HSE06 can overstate the gaps of such compounds, so either may be the nearer.", "The remaining notes are on the crystal's structure and ground state.", "The crystal's structure is within 0.1 Å of space group Fm-3m.", "The crystal's relaxation began in space group Fm-3m with 8 atoms in the primitive cell, and didn't keep that symmetry.", "The crystal has moments on Nb, which has no U, and in our tests on such compounds the gap in r²SCAN+U was typically a third of HSE06's."], "on_the_method": {"known_error": "We have no test on magnets or on bands as narrow as its electrons' and holes', whose masses depend strongly on the functional and the U, and whose real carriers often hop as small polarons."}}, "run_times": {"this_property": ["r²SCAN+U single point with band energies, 2 runs (8 atoms, 384 k-points, spin-polarised): 11 s (bands at 2 k-points) and 13 s (bands at 40 k-points) on 4 vCPUs (AMD EPYC).", "r²SCAN+U single point with band energies, 5 runs (8 atoms, 384 k-points, spin-polarised): from 8 s (bands at 185 k-points) to 16 s (bands at 320 k-points) on 16 vCPUs (AMD EPYC), summing to 59 s.", "BoltzTraP2, band interpolation and Boltzmann transport (8 atoms, 5 bands, 694 irreducible k-points): 20 s on 4 vCPUs (AMD EPYC).", "Together these used 19 vCPU-minutes."]}}